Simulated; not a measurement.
{"step": "Ru(cymene)(chd)* + O* → Ru(cymene)* + cyclo[CH(O)CH2CH2CHCHCH]*", "covered_by": "O*, 8 in the cell, or 5.0 a nm²", "abbreviations": {"cymene": "p-cymene, C10H14", "chd": "1,3-cyclohexadiene, C6H8"}, "face": "Ru(0001)", "about": "Part of a network of reactions for the thermal atomic layer deposition of Ru on itself. The slab was cut from the crystal at rev-vdW-DF2's lattice (a = 2.711, c = 4.276 Å), and is 6.4 Å thick, with its lowest 50% of atoms held. In rev-vdW-DF2's tests of this slab with Cl, CO and an adatom, a finer k-mesh than the energies' moved an energy of adsorption by up to 0.01 eV (0.5%), a wider cell (where the site was the same) by 0.01 eV (0.6%), and more held layers by 0.07 eV (3.3%), where the percentages are of those energies' mean size.", "method": "Plane-wave PAW DFT in our DFT code. rev-vdW-DF2 made the structures and vibrations, from starts that learned potentials proposed, and r²SCAN+rVV10, optB88-vdW and RPBE are single points on those structures. optB88-vdW is close kin to rev-vdW-DF2, so their agreement shows little. RPBE has no dispersion, so it binds large fragments too weakly, to the slab and to each other. A star marks what is adsorbed. Energies are electronic, with no zero-point energy unless they say so. PET-MAD ran with D3 dispersion. The slab is Ru100, with its lowest 50 atoms held, in a cell of 1.59 nm² by 32.5 Å, with a dipole correction. Its k-mesh is 2×2 shifted for structures and 3×3 shifted for energies, which are extrapolated from a Gaussian smearing of 0.2 eV. Each energy had a search for lower electronic states. rev-vdW-DF2's also tested for a magnet, and the other methods have spin only where it found one. In a bond or a structure the slab's atoms are marked (s) and the layer's (l), and z is from the slab's highest atom under the layer alone. Atoms count as bonded within 1.22 times the sum of their covalent radii plus 0.1 Å, and hollows of different stacking aren't told apart. Wavenumbers are with the slab held still, so by the reduced mass the stretch of a bond to one of its atoms is too low, by up to about half where that atom is much the lighter. The layer is held still too, so the stretch of a heavy atom's bond to one of its light atoms can be several times too low. The layer's copies are spectators, and whatever the equation names is added to them. Every structure has that same count, which stay whole on the slab but are arranged anew, and its energy is taken against the layer alone, as its own search arranged it, which needn't be the lowest way. What is added can squeeze the spectators into the rest of a small cell, which can cost more than on a wide face at this coverage. Only a metal atom that is added, bare or in a complex, may bond to spectators, and not if one of its ligands is their like. Any other bond to one counts as another species, and so as another step. Whether such a layer would form, or last at a process's temperature, isn't tested here. Each reactant and product is at its lowest found, in a cell of its own with the whole layer. But Ru(cymene)(chd)* was sought by landing the free molecule, so a lower form may lie behind a barrier. A path may pass through such a form, and the values still count from the given one.", "the_layer_alone_in_rev-vdW-DF2": {"copies_by_their_bonds": {"O to 3 Ru": 8}}, "search": "The learned potential PET-MAD began 64 scans, tried tops in 64 further arrangements of the spectators, and refined the lowest.", "known_errors": ["Against 15 barriers of small molecules on Ru, Rh, Ir and NiAl, derived from measurements (three are those of functionals that match molecular beams, one of them RPBE), the mean absolute error was 0.41 eV (46% of the mean size) in rev-vdW-DF2, 0.50 (55%) in r²SCAN+rVV10, 0.35 (39%) in optB88-vdW and 0.16 (18%) in RPBE. On average rev-vdW-DF2 put the 7 from the gas 0.56 eV (77%) too low, the 5 splittings on the surface 0.29 eV (31%) too low and the 3 recombinations 0.28 eV (22%) too high. In rev-vdW-DF2, 29 differences between them of over 0.2 eV (0.87 on average) were 58% off, and 86% had the right sign. So rev-vdW-DF2 missed our pass mark (0.2 eV and 25%, with differences under 50% off and 85% right in sign). RPBE met it. Trends between faces are barely tested. No measured case had a halogen, a precursor or a large ligand, or was on Mo or a silicide.", "In all 26 whole reactions that were checked against tabulated enthalpies (of metal halides, carbonyls and RuO₄), all four methods put the way from the gaseous precursor to the film too far uphill, by a mean 1.6 to 1.9 eV a molecule (47% to 57% of the mean size). Their spread doesn't show this error, and how it's shared among the steps is unknown.", "That check is of clean faces. Among spectators only two values were checked, water's binding among O on Ru and CO's barrier to burning among O on Rh (with 0.44 of a layer, against the measured 0.5), and the mean absolute error was 0.18 eV (20% of the mean size) in rev-vdW-DF2, 0.33 (37%) in r²SCAN+rVV10, 0.18 (21%) in optB88-vdW and 0.27 (30%) in RPBE. These are too few for a pass.", "A lower arrangement may exist. A fragment that is no step's reactant has seldom had such a start.", "Of 161 random states and tops on covered faces, a search twice as long from another seed found one lower by over 0.1 eV for 29 (18%), by 1.12 eV at most, and only a higher one for 25. It found one for 1 of the 2 that had none.", "In 14 random cases with no spin in the narrower cells, VASP's r²SCAN+rVV10 gave the saddles' heights over their two ends within 0.008 eV of this program's on average (1.0% of their mean size), and 0.04 eV at worst."], "outcome": "Its barrier is unknown, which doesn't show that the step is slow. DFT converged no saddle on the lowest proposed path, and gave no sound estimate of its top.", "run_times": ["a search for a fragment's layers with the learned potential PET-MAD (137 atoms): 3,325 s on 16 vCPUs (AMD EPYC).", "anneals by molecular dynamics, and relaxations with a learned potential, and not DFT (108 atoms): 91 s on one shared H100.", "relaxations with a learned potential, and not DFT (108 atoms): 1 s on one shared H100.", "rev-vdW-DF2 relaxation of a slab in our DFT code, 4 runs (108 atoms): 76 to 169 s each on 16 vCPUs (AMD EPYC).", "rev-vdW-DF2 single point on a slab in our DFT code, with a search for lower electronic states, 3 runs (108 atoms): 52 to 947 s each on 16 vCPUs (AMD EPYC).", "a search for a fragment's poses with the learned potential PET-MAD (139 atoms): 688 s on 16 vCPUs (AMD EPYC).", "a search for a step's saddles with the learned potential PET-MAD, 2 runs (140 to 148 atoms): 8,230 to 10,529 s each on 16 vCPUs (AMD EPYC, Intel Xeon).", "a search for a fragment's poses among spectators with the learned potential PET-MAD (147 atoms): 598 s on 16 vCPUs (Intel Xeon).", "rev-vdW-DF2 search for a saddle and its ends in our DFT code, with the learned potential PET-MAD choosing the steps (148 atoms): 38,883 s on 16 vCPUs (Intel Xeon).", "r²SCAN+rVV10 single point on a slab in our DFT code, with a search for lower electronic states (108 atoms): 353 s on 16 vCPUs (AMD EPYC).", "optB88-vdW single point on a slab in our DFT code, with a search for lower electronic states (108 atoms): 98 s on 16 vCPUs (AMD EPYC).", "RPBE single point on a slab in our DFT code, with a search for lower electronic states (108 atoms): 116 s on 16 vCPUs (AMD EPYC).", "rev-vdW-DF2 relaxation of a held top in our DFT code, with the learned potential PET-MAD choosing the steps (148 atoms): 3,594 s on 16 vCPUs (Intel Xeon).", "a run of our DFT code that needed more memory (148 atoms): 21,937 s on 16 vCPUs (Intel Xeon).", "rev-vdW-DF2 search for a saddle and its ends in our DFT code, with the learned potential PET-MAD choosing the steps (148 atoms): 8,855 s on 32 vCPUs (AMD EPYC)."]}